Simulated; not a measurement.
{"formula": "CsTaB2O6", "space_group": "Pmn2_1", "property": "point defect", "of": {"defect": "Ce on Ta's site"}, "method": {"name": "r²SCAN supercell at one k-point, searched from several starting structures in PBEsol, corrected for its size, and set against HSE06's band edges", "program": "VASP 6.6.1, with our DFT code for the band edges and the permittivity, and pydefect 0.10.1 for the correction", "known_error": "Levels of a 4f shell weren't checked against measurement, but in r²SCAN Eu's lay 1.1 and 2.9 eV nearer the valence band, in two crystals, than an empirical model of spectra puts them, and localised holes were up to 0.8 eV too deep; formation energies were 0.5 eV off for Schottky and Frenkel pairs, nearly all in halides, and a like calculation of neutral oxygen vacancies was 0.8 eV off."}, "notes": ["Charges from +1 to −2 were calculated, in a supercell of 80 atoms whose images lie 10.9 Å apart. There, at one mean-value k-point, away from Γ, VASP relaxed eleven defect structures with PBEsol, and then, with r²SCAN, the best at each charge that the defect held. A relaxation stops, often at its first step in the second functional, once it is predicted to gain under 4 meV more in the first or 8 meV in the second, and that gain is counted. One that runs out of steps may have up to 50 meV left. The size correction (after Kumagai and Oba) uses a static permittivity of 10 to 22 by axis.", "The remaining notes are on the crystal's structure and ground state.", "In a wide-gap oxide of Ti, V, Nb, Ta, Mo or W, the gap in r²SCAN is typically 0 to 15% below the measured edge of absorption, by our tests."], "caution": "Some of these results are doubtful; see the notes after them.", "values": {"host_band_gap_eV": 4.94, "stable_charges": [1, 0, -1, -2], "transition_levels": [{"charges": "+1/0", "above_valence_band_eV": 1.25, "below_conduction_band_eV": 3.69}, {"charges": "0/-1", "above_valence_band_eV": 1.3, "below_conduction_band_eV": 3.63, "kind": "hole localised at the defect"}, {"charges": "-1/-2", "above_valence_band_eV": 4.35, "below_conduction_band_eV": 0.58}], "formation_energy_with_fermi_level_at_valence_band_top_eV": {"+1": 1.32, "0": 2.58, "-1": 3.88, "-2": 8.23}, "formation_energy_with_fermi_level_in_mid_gap_eV": 1.41, "growth_for_these_energies": {"favours_the_defect": "most", "chemical_potentials_from_elements_at_0_K_eV": {"Ce": -8.95, "Ta": -8.59}, "in_equilibrium_with": ["O₂ gas at 1000 K and 1 bar", "solid CeO₂ from the Materials Project", "solid Cs₂B₄O₇ (structure by analogy)"]}, "unpaired_electrons": {"+1": 0, "0": 1, "-1": 0, "-2": 1}, "capture_of_a_carrier": {"charge_before": 0, "captures": "electron", "zero_phonon_line_eV": 3.63, "relaxation_energy_eV": 1.73, "mean_phonon_energy_meV": 71, "huang_rhys_factor": null, "classical_barrier_to_nonradiative_capture_eV": 0.52, "emission_peak_if_radiative_eV": 1.9, "emission_width_at_300_K_eV": 0.88}}, "structure": {"cell": {"a": 7.606, "b": 3.91, "c": 9.834}, "sites": [["Cs", "2a", 0, -0.0164, 0], ["Ta", "2a", 0, 0.5592, 0.3852], ["B", "4b", 0.1626, 0.4938, 0.6741], ["O", "2a", 0, 0.0382, 0.3827], ["O", "2a", 0, 0.4806, 0.7402], ["O", "4b", 0.1756, 0.5334, 0.5378], ["O", "4b", 0.1914, 0.5368, 0.2517]], "relaxed_in": "r²SCAN", "starting_structure": "a measured one from the Crystallography Open Database"}, "ground_state": {"method": "r²SCAN", "program": "our DFT code", "energy_above_hull_meV_per_atom": 0, "magnetic_order": "none"}, "notes_on_the_results": {"notes": ["Aligned by the mean electrostatic potential, HSE06's valence-band top lies 0.74 eV below r²SCAN's, and its conduction-band bottom 0.24 eV above r²SCAN's, whose gap is 3.95 eV with the supercell's settings. These values leave out spin–orbit coupling, which narrows the ground state's gap by 0.05 eV. Unless it is said below, a deep level stays put while those edges move, so its depth changes by that edge's shift.", "At the level (0/−1) the hole is localised on a pair of O that were 2.90 Å apart. Its energy is taken from the orbital that it empties, in the distorted cell with that orbital filled, since r²SCAN would spread it out, and moves with the valence-band top from r²SCAN to HSE06.", "At a charge of −1, it has 6 O at 2.17 to 2.24 Å, where Ta had 6 O at 1.87 to 2.04 Å, and 3 O atoms have moved 0.6 to 0.8 Å off their sites. At a charge of −2, with one unpaired electron and 88% of the atoms' spin on one Ce, it has 6 O at 2.28 to 2.35 Å, where Ta had 6 O at 1.87 to 2.04 Å, and 2 O atoms have moved 0.9 to 1.0 Å off their sites. At a charge of +1, it has 6 O at 2.14 to 2.52 Å, where Ta had 6 O at 1.87 to 2.04 Å, and 2 O atoms have moved 1.2 Å off their sites, and two O have formed a bond of 1.47 Å. At a charge of 0 the defect has the localised hole. It is shared by two O, which close from 2.90 to 2.30 Å and hold 51% and 33% of its orbital.", "At a charge of 0 the defect can capture an electron from the conduction-band bottom, which frees 3.63 eV. The atoms then move, by 6.2 amu^½ Å in mass-weighted distance, and give 1.73 eV to phonons, so the emission peaks at 1.90 eV. Of that relaxation, 0.41 eV is the correction for the cell's size, mostly for the ions' polarisation beyond it. The motion and its forces are only those within the cell. By the forces that set off that motion, the phonons' mean energy is 71 meV, and so the Huang–Rhys factor is 24. That makes the band 0.83 eV wide at half its height in the cold, and 0.88 eV at 300 K. The two states' parabolas cross 0.52 eV up, which is the classical barrier to capture without light. Any error in HSE06's gap passes into these energies. Stiff modes rule the phonons' mean energy, and far softer ones the atoms' motion, so that Huang–Rhys factor can't be trusted. This isn't the light of a transition within Ce's own d or f shells, which wasn't calculated. In our tests in GaN, this method's emission peaks were 0.15 to 0.9 eV too low.", "At a charge of −2 at least one starting structure didn't settle, or rearranged the whole cell, and is left out. Where Ce has a partly filled d or f shell, its levels are less sure, since r²SCAN misplaces such a shell. Spin–orbit coupling is left out, though it is strong in the f shell of Ce.", "By this method a hole also traps itself in the perfect crystal, by 1.06 eV, so no more than the rest of its depth binds it to the defect.", "O₂ is taken as no richer than at 1000 K and 1 bar, and all else is at 0 K. With the Fermi level less than 1.06 eV below the conduction-band bottom its energy is below zero, so it would form until it had pushed the Fermi level back.", "The charge 0 is stable by only 0.03 eV, which is within this method's error, so it may not be stable at all. This Ce has no valence electron left to give once the defect's charge is −1, so at +1 the further holes are on the host's atoms. Only the nearest neighbours are listed, so longer bonds may be left out. In such a compound of Ta, HSE06's gap may be too wide as well as too narrow, and the levels' depths err with it. The edges' error also passes into the formation energies of charged states, and of those with a shallow or localised carrier."]}, "run_times": {"this_property": ["Our DFT code, r²SCAN single point (20 atoms, 36 k-points): 14 s on 4 vCPUs (AMD EPYC).", "Our DFT code, HSE06 single point with band energies (20 atoms, 20 k-points, bands at 3 k-points): 68 s on 16 vCPUs (AMD EPYC).", "Our DFT code, r²SCAN single point with band energies (20 atoms, 72 k-points, bands at 4 k-points): 21 s on 4 vCPUs (AMD EPYC).", "Our DFT code, r²SCAN DFPT Γ-point phonons, permittivity and Born charges with their ground state (20 atoms, 36 k-points, further k-points of its own for the field's response): 64 s on 16 vCPUs (AMD EPYC).", "pydefect, finite-size charge corrections, 18 runs: 2 to 4 s each on 4 vCPUs (AMD EPYC), summing to 49 s.", "Its runs, timed or not, include those on the perfect crystal, and any on an element, but not those behind its hull of competing phases."]}}